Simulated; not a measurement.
{"formula": "TiRhPd2", "space_group": "P4/mmm", "property": "relaxed structure and formation energy", "method": {"name": "r²SCAN", "program": "dft", "known_error": "On alloys and other crystals with few anions or none in our tests, it missed measured formation enthalpies by 0.05 eV per atom and volumes by 1.5% on average. Its competing phases and elements may have used any of our builds. Put on one zero, their energies agreed within 0.13 meV per atom in nine of ten, but about one magnetic run in fifty ended in another state."}, "notes": ["A learned potential took the relaxation's first steps, and DFT finished it. No distortion of lower symmetry was looked for, except any that an order of spins or orbitals brings, so the crystal may be unstable against one.", "The hull is built from a list of measured and predicted phases of these elements, in the same method. Most of those were relaxed by a learned potential and then loosely by DFT, which in a few left the potential's cell as it was.", "In our tests the cohesive energies of 22 transition metals missed by 0.4 eV per atom on average, and a compound carries its elements' errors in proportion.", "The states at the Fermi level are averaged over about 0.1 eV.", "The formation energy is relative to ω-Ti (lower in r²SCAN than its usual form), fcc Rh and fcc Pd (ferromagnetic in r²SCAN, unlike the real metal; the moments lower that metal by about 10 meV per Pd atom).", "Our list of phases has no other structure of this formula, so none was compared."], "structure": {"cell": {"a": 3.831, "c": 3.942}, "sites": [["Ti", "1a", 0, 0, 0], ["Rh", "1c", 0.5, 0.5, 0], ["Pd", "2e", 0, 0.5, 0.5]], "relaxed_in": "r²SCAN", "before_relaxation": {"source": "a calculated one from the Alexandria database", "space_group": "P4/mmm", "cell": {"a": 3.859, "c": 3.979}, "sites": [["Ti", "1a", 0, 0, 0], ["Rh", "1c", 0.5, 0.5, 0], ["Pd", "2e", 0, 0.5, 0.5]]}}, "values": {"formation_energy_eV_per_atom": -0.626, "energy_above_hull_meV_per_atom": 36, "cohesive_energy_eV_per_atom": 5.21, "band_gap_eV": 0.0, "states_at_fermi_level_per_eV_per_atom": 0.84, "unenhanced_sommerfeld_coefficient_mJ_per_K2_per_mol_of_atoms": 1.98, "density_g_per_cm3": 10.44, "volume_Å3_per_atom": 14.46, "magnetic_order": "none", "dimensions_of_bonding": 3, "is_polar": false, "nearest_neighbours_Å": {"Pd–Pd": 2.71, "Ti–Rh": 2.71}, "neighbours": {"Ti": "4 Rh at 2.71 Å and 8 Pd at 2.75 Å [cuboctahedron]", "Rh": "4 Ti at 2.71 Å and 8 Pd at 2.75 Å [cuboctahedron]", "Pd": "4 Pd at 2.71 Å, 4 Ti at 2.75 Å and 4 Rh at 2.75 Å [cuboctahedron]"}, "shortest_distances_of_other_pairs_Å": {"Ti–Ti": 3.83, "Rh–Rh": 3.83}, "lowest_mixture_of_other_formulas": [{"formula": "TiPd3", "space_group": "P6_3/mmc", "share_of_atoms": 0.667, "formation_energy_eV_per_atom": -0.658, "structure_is_from": "the Materials Project"}, {"formula": "TiRh3", "space_group": "Pm-3m", "share_of_atoms": 0.333, "formation_energy_eV_per_atom": -0.671, "structure_is_from": "the Materials Project"}], "energy_above_that_mixture_meV_per_atom": 36}, "notes_on_the_results": {"notes": ["No lower state came from starting with parallel or opposed spins. The first, coarse run had moments, which died in the relaxation."]}, "run_times": {"relaxation_and_ground_state": ["The learned potential PET-MAD, first guess at the structure, which DFT may not use (4 atoms): 12 s on 4 vCPUs (AMD EPYC).", "r²SCAN single point, 17 runs: from 5 s (4 atoms, 150 k-points, spin-polarised) to 20 s (8 atoms, 384 k-points, spin-polarised, light settings) on 4 vCPUs (AMD EPYC), summing to 2.7 min.", "r²SCAN relaxation, 2 runs (4 atoms, 600 k-points, spin-polarised, 6 steps): 22 to 24 s each on 4 vCPUs (AMD EPYC).", "r²SCAN relaxation (4 atoms, 3,456 k-points, 5 steps): 12 s on 16 vCPUs (AMD EPYC).", "r²SCAN single point with band energies (4 atoms, 700 k-points, bands at 333 k-points): 9 s on 4 vCPUs (AMD EPYC).", "Together these used 18 vCPU-minutes."]}}